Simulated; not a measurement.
{"formula": "LiSnAsF6", "space_group": "P3", "property": "orbital make-up of the electronic states", "method": {"name": "r²SCAN+rVV10, with Löwdin's projections of the states", "program": "our DFT code", "known_error": "In our tests on 61 crystals, our DFT code and VASP agreed within 0.05 eV on a centre and 1 point on a share nine times in ten, but another choice of orbitals often changes a share by 10 to 60% of itself, and typically moves a centre by 0.1 eV, or by 0.3 for an early metal's d and 0.7 for a metal's p."}, "notes": ["Our DFT code projects the states on free atoms' orbitals, made orthogonal by Löwdin's method, and our own script averages over energy, so counts and shares are approximate.", "A shell's centre is the mean energy of the middle 80% of its filled states, over all its element's atoms, and its marks are the means around their 10% and 90% points. Its count includes its share of the bonds, so a formally empty shell has one too.", "What a shell has below the lowest energy that is counted, as in the 2s bands of N, O and F, is left out, so its count can be short.", "Energies are from the valence-band top, and states are counted down to −12 eV, or −17 for Sn 5s and As 4s. A shell may have gaps between its marks, so its centre is a mean and needn't be a level. Weight in a distant band can pull a mark far out, and the centre too.", "The shares of the highest filled and the lowest empty state are means over any states that are degenerate with them. Those within 0.3 eV can differ, since a flatter band nearby can outweigh that state.", "The rest of the states lies in shells that aren't named, such as most elements' outer s, or in no orbital, as between the atoms. Most metals' empty p shells aren't projected on, so their neighbours' counts and shares take in part of that weight.", "These states are calculated without spin–orbit coupling, which would split Sn 5p.", "The remaining notes are on the crystal's structure and ground state.", "The gap of a halide in r²SCAN+rVV10 is typically 25 to 35% too narrow, by our tests."], "structure": {"cell": {"a": 5.619, "c": 4.859}, "sites": [["Li", "1a", 0, 0, 0], ["Sn", "1b", "1/3", "2/3", 0.4229], ["As", "1c", "2/3", "1/3", 0.9331], ["F", "3d", 0.0968, 0.7514, 0.1548], ["F", "3d", 0.3716, 0.1482, 0.7232]], "relaxed_in": "r²SCAN+rVV10", "starting_structure": "a calculated one from the Alexandria database"}, "values": {"filled_shells": {"Sn 5s": {"electrons_per_atom": 1.7, "centre_eV": -2.46, "lower_mark_eV": -6.7, "upper_mark_eV": -0.1}, "Sn 5p": {"electrons_per_atom": 0.8, "centre_eV": -2.92, "lower_mark_eV": -5.3, "upper_mark_eV": -0.1}, "As 4s": {"electrons_per_atom": 1.6, "centre_eV": -7.66, "lower_mark_eV": -10.8, "upper_mark_eV": -1.7}, "As 4p": {"electrons_per_atom": 1.3, "centre_eV": -5.35, "lower_mark_eV": -6.7, "upper_mark_eV": -1.8}, "F 2p": {"electrons_per_atom": 5.6, "centre_eV": -4.16, "lower_mark_eV": -6.5, "upper_mark_eV": -2.5}}, "shares_within_0.3_eV_of_the_valence_band_top_percent": {"Sn 5s": 50, "F 2p": 31, "Sn 5p": 14, "As 4p": 1, "As 4s": 1, "the rest": 2}, "shares_within_0.3_eV_of_the_conduction_band_bottom_percent": {"As 4p": 47, "Sn 5p": 25, "F 2p": 12, "the rest": 15}, "shares_of_the_highest_filled_state_percent": {"Sn 5s": 53, "F 2p": 32, "Sn 5p": 13, "the rest": 1}, "shares_of_the_lowest_empty_state_percent": {"As 4p": 44, "Sn 5p": 28, "F 2p": 12, "the rest": 16}}, "ground_state": {"method": "r²SCAN+rVV10", "program": "our DFT code", "energy_above_hull_meV_per_atom": 106, "magnetic_order": "none"}, "run_times": {"this_property": ["Our DFT code, r²SCAN+rVV10 single point with density of states (9 atoms, 5×5×5 k-mesh, 12×12×12 k-mesh for the density of states): 22 s on 16 vCPUs (Intel Xeon)."]}}